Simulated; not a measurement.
{"formula": "InGa4Te7", "space_group": "Pmn2_1", "property": "refractive index and optical absorption", "method": {"name": "r²SCAN+rVV10 by independent particles, moved to HSE06's gap, without excitons, local fields, phonons or spin–orbit coupling", "program": "dft", "known_error": "In our test on PbTe, whose gap spin–orbit coupling nearly closes, this method falsely made it a solar cell of 28% efficiency."}, "notes": ["In a magnet one shift for all transitions is crude, and those within an ion's own shell, which colour many such crystals, are missing. If p, d or f levels of Te form a band edge, spin–orbit coupling mixes them, which can brighten a weak or forbidden transition, though not one that parity forbids.", "Spin–orbit coupling, which is left out, may change the gap and this spectrum.", "The onsets share the error of HSE06's gap. We have no test on such magnets, and in our tests on 44 magnetic insulators of 3d metals HSE06 missed the measured gap by 0.7 eV on average.", "The remaining notes are on the crystal's structure and ground state.", "The ground state's band edges weren't searched for again with spin–orbit coupling, so its gap with that may be too wide. The ground state's two gaps alone don't show whether spin–orbit coupling has inverted the bands.", "With spin–orbit coupling a gap in r²SCAN+rVV10 is usually too narrow, unless the bands are inverted, so it needn't be nearer the real one than the gap without.", "r²SCAN+rVV10 can choose the wrong magnetic order, or give one to a crystal that really has none."], "caution": "Some of these results are doubtful; see the notes after them.", "structure": {"cell": {"a": 16.838, "b": 6.963, "c": 6.814}, "sites": [["In", "2a", 0, 0.071, 0], ["Ga", "4b", 0.1232, 0.644, 0.1782], ["Ga", "4b", 0.2484, 0.8425, 0.6856], ["Te", "2a", 0, 0.8136, 0.3428], ["Te", "4b", 0.1116, 0.7123, 0.8038], ["Te", "4b", 0.1151, 0.29, 0.3005], ["Te", "4b", 0.2408, 0.2073, 0.797]], "relaxed_in": "r²SCAN+rVV10", "starting_structure": "a calculated one from the Alexandria database"}, "values": {"refractive_index_at_long_wavelengths": 3.44, "electronic_permittivity": 11.8, "refractive_index_at_589_nm": 3.25, "refractive_index_at_589_nm_by_polarisation": {"along a": 3.27, "along b": 3.15, "along c": 3.32}, "birefringence_at_long_wavelengths": 0.072, "birefringence_at_589_nm": 0.178, "abbe_number": null, "onset_of_direct_absorption_at_1_per_μm_eV": 0.57, "onset_above_band_gap_eV": 0.12, "onset_of_direct_absorption_at_10_per_μm_eV": 0.69, "direct_absorption_at_589_nm_per_μm": 10, "efficiency_of_an_ideal_solar_cell_0.5_μm_thick_by_direct_absorption_percent": 10.9}, "ground_state": {"method": "r²SCAN+rVV10", "program": "dft", "energy_above_hull_meV_per_atom": 77, "magnetic_order": "antiferromagnetic"}, "notes_on_the_results": {"notes": ["Spin–orbit coupling takes much of r²SCAN+rVV10's gap, so this spectrum, which lacks it, may be far from the real one.", "Every transition is moved up by 0.23 eV, which makes the least direct gap 0.57 eV, as in HSE06. The band gap in HSE06 is 0.45 eV, and without phonons nothing is absorbed between the two.", "The transition across r²SCAN+rVV10's least direct gap is weak: its Kane energy 2|p|²/m is 0.05 eV, as a mean over polarisations (0.00 along a, 0.13 along b and 0.02 along c). The first transition at that point whose mean Kane energy is 1 eV or more lies 1.77 eV higher.", "The polarisations' onsets lie close together: their spread, from where one reaches 1 per μm to where all do, is 0.04 eV.", "Up to 8 eV, the mean ε₂, smoothed by 0.1 eV, has peaks of 5.1 at 0.7 eV, 4.4 at 1.3 eV and 13 at 4.6 eV.", "Light of 589 nm lies above the direct gap, so the index there is the real part of a complex one, which we haven't tested and which can change fast with the wavelength. The mean index rises by 0.3942 from 656 to 486 nm, for an Abbe number of 5.7, which doesn't count, since the crystal absorbs at or near those wavelengths.", "Sunlight (AM1.5G) offers 66.8 mA/cm² above the band gap of 0.45 eV, of which a film 500 nm thick on a mirror, with no reflection at its front, absorbs 61.0 by direct transitions. With only the radiative loss of a perfect absorber with that gap, a film's efficiency would be 10.9%.", "The remaining notes are on the crystal's structure and ground state.", "In r²SCAN+rVV10, a gap as narrow as this crystal's is often half the real one, or less."]}, "run_times": {"this_property": ["HSE06 single point with band energies (48 atoms, 4 k-points, bands at 3 k-points, spin-polarised): 3.1 min on 32 vCPUs (AMD EPYC).", "r²SCAN+rVV10 single point with independent-particle optics (48 atoms, 32 k-points, 627 bands, k·p interpolation between the k-points, spin-polarised): 6.1 min on 16 vCPUs (AMD EPYC).", "r²SCAN+rVV10 single point with independent-particle optics (48 atoms, 32 k-points, 1 k-point for the optics, 63 empty bands, spin-polarised): 16 min on 16 vCPUs (Intel Xeon).", "Together these used 7.6 vCPU-hours."]}}